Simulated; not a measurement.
{"formula": "RbMgPO4·6H2O", "space_group": "Pmn2_1", "property": "one free layer's structure and bands, and the energy to peel it off the crystal", "method": {"name": "r²SCAN+rVV10, with HSE06 for the gap that is marked so", "program": "dft", "known_error": "In our tests its exfoliation energies lay within the wide scatter of measurements for three crystals and 35% under the one measurement for a fourth, the gaps of 11 monolayers were on average a fifth narrower than tunnelling spectra give on a substrate (which itself narrows them), and the ionisation energies of three dichalcogenides were within 0.15 eV of the usual values on a substrate, so that with the narrow gaps their affinities came out 0.4 to 0.6 eV too large, while wide-gap BN's ionisation energy was 1.5 eV too small. Those tests were all without HSE06."}, "notes": ["Energies are for each Å² that the layer has in the crystal.", "The layers touch through hydrogen atoms and may be held by hydrogen bonds, which hold none of the crystals in our tests.", "X lies along the layer's a, and Y along its b.", "The layer's values leave out spin–orbit coupling.", "The shortest contact between the crystal's layers is H–O.", "The layer was relaxed with about 14 Å of vacuum between its images, keeping its symmetry, and wasn't tested for distortions or unstable vibrations.", "The space group and the ground state are the bulk crystal's, as are the sizes of the errors in the later notes, though their warnings about the method hold for the layer too.", "The remaining notes are on the crystal's structure and ground state.", "The gap in r²SCAN+rVV10 is typically 20 to 30% too narrow, by our tests."], "caution": "Some of these results are doubtful; see the notes after them.", "structure": {"free_layer": {"layer_group_in_its_standard_setting": "pm2_1n", "cell": {"a": 6.465, "b": 9.647, "gamma": 90.0}, "columns": ["element", "x", "y", "height_Å"], "atoms": [["Rb", 0.5, 0.5116, -0.242], ["Rb", 0.0, 0.0116, 0.242], ["Mg", 0.0, 0.6893, -1.695], ["Mg", 0.5, 0.1893, 1.695], ["H", 0.1937, 0.543, -3.619], ["H", 0.8063, 0.543, -3.619], ["H", 0.1125, 0.8971, -3.207], ["H", 0.8875, 0.8971, -3.207], ["H", 0.2181, 0.4677, -2.313], ["H", 0.7819, 0.4677, -2.313], ["H", 0.3506, 0.7799, -1.481], ["H", 0.6494, 0.7799, -1.481], ["H", 0.5, 0.0998, -0.882], ["H", 0.2043, 0.2897, -0.605], ["H", 0.7957, 0.2897, -0.605], ["H", 0.5, 0.9556, -0.193], ["H", 0.0, 0.4556, 0.193], ["H", 0.2957, 0.7897, 0.605], ["H", 0.7043, 0.7897, 0.605], ["H", 0.0, 0.5998, 0.882], ["H", 0.1494, 0.2799, 1.481], ["H", 0.8506, 0.2799, 1.481], ["H", 0.2819, 0.9677, 2.313], ["H", 0.7181, 0.9677, 2.313], ["H", 0.3875, 0.3971, 3.207], ["H", 0.6125, 0.3971, 3.207], ["H", 0.3063, 0.043, 3.619], ["H", 0.6937, 0.043, 3.619], ["P", 0.0, 0.2495, -2.475], ["P", 0.5, 0.7495, 2.475], ["O", 0.0, 0.325, -3.763], ["O", 0.0, 0.8314, -3.304], ["O", 0.2223, 0.5628, -2.69], ["O", 0.7777, 0.5628, -2.69], ["O", 0.0, 0.0946, -2.378], ["O", 0.1959, 0.309, -1.625], ["O", 0.8041, 0.309, -1.625], ["O", 0.2422, 0.7867, -0.83], ["O", 0.7578, 0.7867, -0.83], ["O", 0.5, 0.0543, -0.022], ["O", 0.0, 0.5543, 0.022], ["O", 0.2578, 0.2867, 0.83], ["O", 0.7422, 0.2867, 0.83], ["O", 0.3041, 0.8089, 1.625], ["O", 0.6959, 0.8089, 1.625], ["O", 0.5, 0.5946, 2.378], ["O", 0.2777, 0.0628, 2.69], ["O", 0.7223, 0.0628, 2.69], ["O", 0.5, 0.3314, 3.304], ["O", 0.5, 0.825, 3.763]], "relaxed_in": "r²SCAN+rVV10"}, "bulk_crystal": {"cell": {"a": 6.735, "b": 6.105, "c": 11.235}, "sites": [["Rb", "2a", 0, 0.1615, 0.0104], ["Mg", "2a", 0, 0.1063, 0.3579], ["H", "2a", 0, 0.6543, 0.3903], ["H", "2a", 0, 0.7641, 0.5201], ["H", "4b", 0.1188, 0.4864, 0.2376], ["H", "4b", 0.2032, 0.2897, 0.5456], ["H", "4b", 0.1762, 0.6922, 0.925], ["H", "4b", 0.1737, 0.9015, 0.7117], ["H", "4b", 0.2523, 0.8524, 0.2247], ["P", "2a", 0, 0.5194, 0.7218], ["O", "2a", 0, 0.421, 0.2774], ["O", "2a", 0, 0.5451, 0.8576], ["O", "2a", 0, 0.7483, 0.6616], ["O", "2a", 0, 0.7939, 0.4325], ["O", "4b", 0.1882, 0.3965, 0.6805], ["O", "4b", 0.2144, 0.0062, 0.2409], ["O", "4b", 0.2258, 0.2153, 0.4682]], "relaxed_in": "r²SCAN+rVV10", "starting_structure": "a measured one from the Crystallography Open Database"}}, "values": {"exfoliation_energy_meV_per_Å2": null, "exfoliation_energy_without_relaxing_the_layer_meV_per_Å2": 220.0, "layer_band_gap_eV": null, "layer_spacing_in_the_crystal_Å": 6.11, "shortest_contact_between_layers_Å": 1.59}, "ground_state": {"method": "r²SCAN+rVV10", "program": "dft", "energy_above_hull_meV_per_atom": 0, "magnetic_order": "none"}, "notes_on_the_results": {"notes": ["As the free layer relaxes it breaks or forms bonds (H–O goes from 1.65 to 1.04 Å), so it's no longer the crystal's layer. The state of the free layer is in doubt, since its cell was still changing at our limit on its steps. So the relaxed layer's figures are unreliable, and none is given as a value. Its structure is given as its runs left it.", "The layer changes its shape when it's freed, with atoms moving by up to 2.0 Å.", "The layer's gap comes out indirect, with its valence top at X and its conduction bottom at Γ, but by under 0.1 eV, too little for the method to settle.", "In HSE06, by the DFT code, at the same positions and without spin–orbit coupling, the layer's gap is 5.41 eV, direct or nearly so. The crystal's gap in HSE06 is 6.68 eV."]}, "run_times": {"this_property": ["r²SCAN+rVV10 single point, 5 runs (50 atoms): from 17 s (40 k-points) to 30 s (12 k-points, cell with vacuum) on 16 vCPUs (AMD EPYC), summing to 1.8 min.", "r²SCAN+rVV10 relaxation in a fixed cell, 11 runs (50 atoms, 8 k-points, cell with vacuum): from 35 s (7 steps) to 1.7 min (23 steps) on 16 vCPUs (AMD EPYC), summing to 10 min.", "r²SCAN+rVV10 single point with band energies, 2 runs (50 atoms, 12 k-points, cell with vacuum): 47 s (bands at 18 k-points) and 58 s (bands at 34 k-points) on 16 vCPUs (AMD EPYC).", "HSE06 single point with band energies (50 atoms, 4 k-points, bands at 1 k-point, cell with vacuum): 45 s on 32 vCPUs (AMD EPYC).", "HSE06 single point with band energies (50 atoms, 18 k-points, bands at 3 k-points): 55 s on 16 vCPUs (AMD EPYC).", "Together these used 4.3 vCPU-hours."]}}